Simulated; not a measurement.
{"formula": "Mg4IrPt2", "space_group": "R-3m", "property": "Bader charges", "method": {"name": "r²SCAN, with Bader's analysis of the density", "program": "our DFT code", "known_error": "In our tests on over 100 crystals, our DFT code's and VASP's mean charges of an element differed by 0.01 e in the median, and by about 0.3 e at most, in perchlorates, where our DFT code's match a calculation with all the electrons."}, "notes": ["A Bader charge is not an oxidation state: in a salt it's usually smaller, and in an alloy it also counts how the atoms share the space.", "Our own script averages the atoms' charges, and gives any maximum of the density on a bond between two like atoms of a non-metal or metalloid to those atoms.", "Electrons between the atoms, as in an electride, count as an atom's unless the density has a maximum there.", "The values leave out spin–orbit coupling."], "values": {"mean_charges_e": {"Mg": 1.58, "Ir": -1.6, "Pt": -2.37}, "mean_basin_volumes_Å3": {"Mg": 5.9, "Ir": 25.5, "Pt": 35.5}}, "structure": {"cell": {"a": 4.452, "c": 20.964}, "sites": [["Mg", "6c", 0, 0, 0.1279], ["Mg", "6c", 0, 0, 0.3817], ["Ir", "3a", 0, 0, 0], ["Pt", "6c", 0, 0, 0.2546]], "relaxed_in": "r²SCAN", "starting_structure": "a calculated one from the Alexandria database"}, "ground_state": {"method": "r²SCAN", "program": "our DFT code", "energy_above_hull_meV_per_atom": 80, "magnetic_order": "none"}, "run_times": {"this_property": ["Our DFT code, r²SCAN single point with Bader charges (7 atoms, 864 k-points): 19 s on 4 vCPUs (AMD EPYC)."]}}